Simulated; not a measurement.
{"material": "amorphous SiO₂/largely crystalline HfO₂ with an oxide layer of 75% Gd and 25% Zr", "family": "dipole layers between amorphous silica and largely crystalline hafnia", "design": {"dopant": "Zr", "codopant": "Gd", "share": 75}, "added_cations_1e14_per_cm2": {"Gd": 5.44, "Zr": 1.81}, "method": "Learned potentials made this structure. NEP89 quenched the two films, and PET-MAD relaxed them, and then, with every mass set to 25 u, melted the middle of the stack at 5000 K, held it at 3200 K for 4.5 ps, cooled it to 1400 K in 9 ps and then to 100 K, and relaxed it. r²SCAN in VASP at 420 eV (PAW, Γ point, dipole correction) then relaxed it for up to 12 steps, towards 0.12 eV/Å. Atoms tagged 0 stayed where the potentials put them, and those tagged 2 moved as one body. A threshold shift is the vacuum step of a blank, which is the same stack with a layer of HfO₂, less this stack's. The learned potential is poor for open 4f shells, so it melted Y in place of Gd, and only the DFT relaxation tells the two apart. There Gd is trivalent, with its 4f electrons held in the core, so their levels are left out of the gap. Our DFT code has no PAW file of Eu, Gd or Yb with 4f in the core, so VASP calculated these cells. The undoped ones are our DFT code's.", "check_against_measurements": "This method missed its check: for six elements, differences between mean shifts were 0.32 V off, where 0.25 was allowed and predicting no change gives 0.44. That supports a large change's direction, and not its size. The other quantities are unchecked. Measured with Gd alone, in other stacks: about −0.35 V from a cap of unknown dose, though +0.11 V without the gate's silicon overlayer (Caraveo-Frescas et al., Applied Physics Letters, 2012). No measured shift was compared for Zr.", "limits": "There is no silicon channel, gate metal or fixed charge, and the layer was put at the interface by hand. The potentials have no explicit long-range electrostatics. PET-MAD's energies favour large dipoles more than r²SCAN's do, so it probably exaggerates differences between layers. The slab's free faces can set its gap. The melt's height is fixed by an assumed volume for each oxide, which the added thickness mostly repeats.", "note": "This is one small glass. Its step scatters from glass to glass by 0.6 to 1.2 V, depending on the layer, so only the mean of many is a prediction. A state's shares are of its weight inside VASP's PAW spheres, and another division would give other shares.", "zero_of_the_shifts": "The blank only adds HfO₂ to HfO₂, which should shift nothing, yet its vacuum step lies 0.26 ± 0.05 V from that of the stack with no layer, for an unknown cause. So the zero of these shifts is unsure by about that much, and those from the blank were mostly more negative than the measured ones. This layer's mean shift is negative from the blank and positive from the stack with no layer, so the calculation doesn't show which way it moves a threshold.", "threshold_shift_of_all_cells_V": {"mean": -0.244, "standard_error": 0.07, "cells": 128, "mean_from_the_stack_with_no_layer": 0.021}, "r2SCAN": {"vacuum_step_hafnia_less_silica_eV": -0.236, "slab_gap_eV": 3.876, "highest_filled_state_shares": {"O": 0.9, "Si": 0.0, "Hf": 0.05, "Gd": 0.03, "Zr": 0.01}, "lowest_empty_state_shares": {"O": 0.51, "Si": 0.36, "Hf": 0.03, "Gd": 0.1, "Zr": 0.01}, "threshold_shift_V": -0.648, "largest_force_left_eV_per_angstrom": 0.161, "dopants": {"Gd": {"effective_coordination_number": 5.24, "oxygen_bond_angstrom": 2.26, "share_of_its_oxygens_on_Si": 0.55, "share_of_its_oxygens_on_Hf": 0.52}, "Zr": {"effective_coordination_number": 5.45, "oxygen_bond_angstrom": 2.103, "share_of_its_oxygens_on_Si": 0.18, "share_of_its_oxygens_on_Hf": 0.64}}, "Si_O_Si_bridges": 41, "oxygens_on_one_Si": 14, "O_O_bonds": 0}, "structure_from_the_learned_potentials": {"cell_angstrom": [10.5, 10.5, 29.0], "elements": "O Si O O O O Si O O O Si O O Si O O Si Si Si O O Si O O O Si Si O Si O O O Si O O Si Si O O Si O Si O Si O O O O Si Si O O Si O O Si O O Si O O O O O O O Si O O O Si O O O Hf O O O O O Hf O O Hf O O Hf O O O Hf O O O Hf O O O Hf O Hf O O O O O O O O O O O Hf O O Hf Hf Hf O O Hf O O Hf Hf Hf Hf Hf Hf Hf O O O Hf Hf Hf O O O O O O Hf O O O Gd O O O Zr Gd Zr O O O Gd O Gd O O Gd O Gd O", "tags": "010010001011001101110100101100110100100110001000000100100001011101101111112212221112112212212112212111222112122222112122222121222111111121111212111111111111111111111", "positions_angstrom": [[7.891, 5.193, 6.409], [9.281, 1.694, 10.484], [6.822, 0.282, 8.139], [1.609, 0.13, 8.089], [4.59, 4.085, 12.784], [0.536, 1.276, 5.968], [8.693, 3.921, 7.073], [8.406, 7.182, 8.11], [2.702, 8.291, 9.57], [0.491, 7.145, 8.002], [9.002, 4.6, 10.196], [7.734, 1.906, 9.985], [2.058, 3.404, 5.459], [9.74, 7.282, 9.049], [9.833, 5.991, 10.108], [5.938, 8.724, 14.115], [4.563, 2.6, 8.347], [0.076, 4.717, 19.048], [7.26, 7.834, 13.593], [7.556, 4.758, 10.965], [5.439, 8.671, 7.842], [8.51, 9.302, 11.01], [3.94, 5.146, 5.32], [1.858, 6.798, 5.729], [6.624, 6.488, 12.763], [4.308, 0.776, 6.019], [7.674, 5.194, 12.597], [8.102, 8.674, 12.448], [6.03, 9.64, 8.992], [7.02, 7.79, 5.936], [3.812, 9.496, 15.485], [4.769, 10.069, 9.927], [7.302, 1.797, 8.405], [9.635, 8.543, 10.08], [4.41, 7.724, 5.574], [0.564, 7.515, 6.406], [4.987, 8.354, 15.486], [9.622, 7.086, 5.778], [4.414, 2.258, 5.27], [2.951, 2.392, 11.131], [9.13, 0.324, 11.352], [1.221, 1.483, 8.891], [6.127, 2.892, 8.445], [3.434, 6.524, 6.056], [7.188, 3.875, 13.362], [3.928, 3.719, 7.393], [5.436, 10.142, 5.661], [4.317, 1.161, 7.61], [8.194, 6.815, 6.53], [3.628, 3.622, 5.804], [8.135, 2.38, 7.121], [4.237, 6.996, 15.121], [0.884, 2.815, 6.388], [3.536, 6.479, 7.666], [10.114, 1.404, 9.149], [1.424, 10.497, 6.467], [8.848, 4.271, 8.634], [2.868, 0.084, 5.731], [5.616, 8.594, 6.225], [1.908, 1.436, 10.319], [0.703, 9.109, 6.148], [8.023, 7.3, 14.852], [9.19, 5.522, 12.896], [4.814, 7.387, 10.151], [10.112, 3.799, 6.3], [4.032, 2.807, 9.887], [3.425, 6.8, 9.278], [1.507, 2.741, 7.904], [3.768, 8.835, 12.125], [7.179, 9.242, 10.08], [3.939, 8.792, 10.542], [2.996, 5.683, 10.327], [10.011, 3.468, 19.925], [5.032, 6.252, 18.083], [10.309, 0.662, 22.2], [8.562, 10.046, 21.914], [10.408, 8.548, 19.418], [6.81, 9.724, 23.725], [8.56, 7.323, 21.722], [8.557, 2.073, 21.714], [8.576, 2.099, 19.605], [4.736, 0.662, 17.887], [9.681, 3.24, 10.978], [5.058, 8.577, 23.303], [2.086, 3.384, 12.016], [0.652, 0.463, 16.23], [1.558, 8.579, 23.306], [1.558, 4.8, 21.916], [3.62, 8.809, 19.717], [5.058, 10.047, 21.911], [8.558, 3.324, 23.3], [1.358, 3.219, 14.764], [8.559, 4.798, 21.914], [10.211, 6.057, 19.888], [6.628, 4.988, 18.315], [3.31, 2.031, 23.67], [3.313, 7.283, 23.678], [7.068, 3.339, 19.358], [6.809, 5.912, 22.205], [3.291, 6.252, 20.052], [3.305, 5.107, 18.272], [9.139, 3.201, 15.197], [5.056, 4.799, 21.915], [6.805, 7.284, 23.673], [6.808, 2.032, 23.668], [0.438, 6.066, 15.098], [8.196, 6.365, 17.948], [5.055, 7.324, 21.718], [2.148, 6.863, 17.669], [5.056, 2.073, 21.714], [10.305, 2.03, 23.673], [1.558, 10.048, 21.913], [3.308, 0.662, 22.199], [1.555, 7.326, 21.724], [2.58, 5.535, 13.702], [8.529, 7.638, 19.426], [8.56, 8.576, 23.304], [5.077, 1.914, 19.47], [3.307, 9.725, 23.726], [1.555, 2.075, 21.716], [5.057, 3.324, 23.3], [10.31, 9.723, 23.729], [10.306, 7.281, 23.682], [1.892, 7.944, 19.416], [10.308, 5.914, 22.208], [10.334, 10.233, 18.084], [1.557, 3.326, 23.302], [6.81, 0.661, 22.198], [3.307, 5.914, 22.207], [6.648, 10.123, 17.782], [8.571, 9.318, 17.887], [10.276, 0.713, 20.023], [6.849, 0.815, 19.802], [3.465, 3.462, 14.492], [5.101, 7.538, 19.681], [2.833, 0.494, 16.71], [6.808, 4.472, 23.728], [6.813, 6.155, 20.109], [6.725, 8.685, 19.464], [7.133, 1.058, 16.521], [7.193, 4.338, 16.549], [10.308, 4.471, 23.73], [2.296, 6.387, 15.596], [3.306, 4.472, 23.73], [4.647, 3.709, 18.722], [1.816, 9.693, 18.105], [8.93, 5.613, 15.915], [10.248, 4.458, 17.479], [9.538, 1.67, 17.877], [1.674, 4.36, 19.174], [6.988, 2.63, 15.249], [5.964, 2.685, 11.928], [0.191, 2.526, 16.241], [6.269, 1.378, 13.574], [3.285, 1.425, 14.902], [2.996, 4.697, 16.273], [1.489, 2.167, 19.568], [3.352, 1.21, 20.131], [4.467, 0.081, 13.57], [3.981, 1.518, 12.024], [5.132, 3.238, 15.447], [4.112, 6.1, 12.242], [5.859, 8.594, 16.804], [0.623, 4.562, 13.252], [2.103, 2.185, 17.48]]}, "structure_after_r2SCAN": {"cell_angstrom": [10.5, 10.5, 29.0], "elements": "O Si O O O O Si O O O Si O O Si O O Si Si Si O O Si O O O Si Si O Si O O O Si O O Si Si O O Si O Si O Si O O O O Si Si O O Si O O Si O O Si O O O O O O O Si O O O Si O O O Hf O O O O O Hf O O Hf O O Hf O O O Hf O O O Hf O O O Hf O Hf O O O O O O O O O O O Hf O O Hf Hf Hf O O Hf O O Hf Hf Hf Hf Hf Hf Hf O O O Hf Hf Hf O O O O O O Hf O O O Gd O O O Zr Gd Zr O O O Gd O Gd O O Gd O Gd O", "tags": "010010001011001101110100101100110100100110001000000100100001011101101111112212221112112212212112212111222112122222112122222121222111111121111212111111111111111111111", "positions_angstrom": [[7.891, 5.193, 6.409], [9.301, 1.722, 10.479], [6.822, 0.282, 8.139], [1.609, 0.13, 8.089], [4.666, 4.099, 12.776], [0.536, 1.276, 5.968], [8.693, 3.921, 7.073], [8.406, 7.182, 8.11], [2.703, 8.282, 9.534], [0.491, 7.145, 8.002], [9.042, 4.616, 10.179], [7.758, 1.927, 9.968], [2.058, 3.404, 5.459], [9.74, 7.282, 9.049], [9.869, 6.007, 10.102], [6.123, 8.755, 14.012], [4.563, 2.6, 8.347], [0.363, 4.582, 18.712], [7.435, 7.853, 13.535], [7.597, 4.812, 10.921], [5.439, 8.671, 7.842], [8.566, 9.342, 10.97], [3.94, 5.146, 5.32], [1.858, 6.798, 5.729], [6.748, 6.529, 12.716], [4.308, 0.776, 6.019], [7.749, 5.214, 12.556], [8.27, 8.669, 12.394], [6.03, 9.64, 8.992], [7.02, 7.79, 5.936], [3.914, 9.326, 15.323], [4.763, 10.105, 9.904], [7.302, 1.797, 8.405], [9.658, 8.584, 10.011], [4.41, 7.724, 5.574], [0.564, 7.515, 6.406], [5.157, 8.262, 15.32], [9.622, 7.086, 5.778], [4.414, 2.258, 5.27], [2.968, 2.395, 11.064], [9.188, 0.35, 11.324], [1.221, 1.483, 8.891], [6.127, 2.892, 8.445], [3.434, 6.524, 6.056], [7.26, 3.88, 13.273], [3.928, 3.719, 7.393], [5.436, 10.142, 5.661], [4.317, 1.161, 7.61], [8.194, 6.815, 6.53], [3.628, 3.622, 5.804], [8.135, 2.38, 7.121], [4.505, 6.894, 14.797], [0.884, 2.815, 6.388], [3.536, 6.479, 7.666], [10.116, 1.442, 9.129], [1.424, 10.497, 6.467], [8.848, 4.271, 8.634], [2.868, 0.084, 5.731], [5.616, 8.594, 6.225], [1.958, 1.373, 10.287], [0.703, 9.109, 6.148], [8.19, 7.336, 14.796], [9.248, 5.556, 12.905], [4.857, 7.451, 10.073], [10.112, 3.799, 6.3], [4.054, 2.809, 9.859], [3.463, 6.801, 9.264], [1.507, 2.741, 7.904], [3.78, 8.82, 12.071], [7.185, 9.291, 10.104], [3.931, 8.812, 10.491], [3.104, 5.67, 10.301], [10.294, 3.339, 19.595], [5.344, 6.111, 17.766], [10.637, 0.551, 21.858], [8.889, 9.935, 21.571], [10.709, 8.406, 19.066], [7.137, 9.613, 23.382], [8.888, 7.212, 21.379], [8.885, 1.962, 21.371], [8.874, 1.985, 19.3], [5.045, 0.583, 17.592], [9.696, 3.263, 10.967], [5.386, 8.466, 22.96], [2.074, 3.469, 11.764], [0.941, 0.307, 15.986], [1.886, 8.467, 22.963], [1.885, 4.689, 21.573], [3.974, 8.708, 19.395], [5.386, 9.936, 21.568], [8.886, 3.213, 22.957], [1.641, 3.175, 14.561], [8.887, 4.687, 21.571], [10.492, 5.92, 19.559], [6.898, 4.84, 18.057], [3.638, 1.92, 23.327], [3.641, 7.172, 23.336], [7.318, 3.184, 19.092], [7.136, 5.8, 21.862], [3.611, 6.158, 19.737], [3.601, 5.025, 17.994], [9.421, 3.02, 14.817], [5.384, 4.688, 21.572], [7.133, 7.172, 23.33], [7.135, 1.921, 23.325], [0.646, 6.049, 15.014], [8.453, 6.214, 17.668], [5.382, 7.213, 21.376], [2.476, 6.855, 17.423], [5.384, 1.962, 21.371], [10.633, 1.919, 23.33], [1.886, 9.937, 21.57], [3.636, 0.551, 21.856], [1.883, 7.215, 21.381], [2.613, 5.672, 13.48], [8.84, 7.499, 19.113], [8.888, 8.465, 22.962], [5.402, 1.836, 19.166], [3.635, 9.613, 23.383], [1.883, 1.964, 21.373], [5.385, 3.213, 22.957], [10.638, 9.612, 23.386], [10.634, 7.17, 23.339], [2.22, 7.89, 19.172], [10.636, 5.803, 21.865], [10.584, 10.092, 17.783], [1.884, 3.215, 22.959], [7.138, 0.55, 21.855], [3.635, 5.803, 21.864], [6.937, 9.992, 17.549], [8.833, 9.16, 17.586], [10.526, 0.584, 19.71], [7.16, 0.683, 19.444], [3.715, 3.354, 14.454], [5.429, 7.424, 19.34], [3.128, 0.392, 16.539], [7.135, 4.361, 23.385], [7.105, 6.02, 19.792], [7.054, 8.555, 19.206], [7.422, 0.831, 16.187], [7.496, 4.098, 16.342], [10.636, 4.36, 23.387], [2.503, 6.42, 15.37], [3.634, 4.361, 23.387], [4.917, 3.606, 18.407], [2.1, 9.752, 18.0], [9.124, 5.518, 15.646], [10.514, 4.27, 17.156], [9.8, 1.519, 17.572], [1.964, 4.256, 18.837], [7.259, 2.468, 15.013], [6.019, 2.736, 11.769], [0.441, 2.366, 15.949], [6.467, 1.319, 13.29], [3.51, 1.316, 14.753], [3.265, 4.725, 15.999], [1.788, 2.003, 19.213], [3.69, 1.112, 19.814], [4.627, 0.025, 13.403], [3.999, 1.589, 12.002], [5.387, 3.012, 15.349], [4.255, 6.183, 12.24], [5.974, 8.48, 16.677], [0.744, 4.536, 13.118], [2.393, 2.143, 17.105]]}, "run_times": ["melt and quench of 2 cells with the learned potential PET-MAD, 64 runs (165 atoms): 2,067 to 12,737 s each on 4 vCPUs (AMD EPYC, Intel Xeon).", "r²SCAN relaxation in VASP, 128 runs (165 atoms): 1,001 to 4,158 s each on 16 vCPUs (AMD EPYC, Intel Xeon).", "HSE06 single point in VASP, 4 runs (165 atoms): 1,374 to 1,859 s each on 16 vCPUs (AMD EPYC, Intel Xeon)."]}